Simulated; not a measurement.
{"formula": "La4Si2Sb", "space_group": "I-42d", "property": "optical response and colour of a metal", "method": {"name": "r²SCAN", "program": "dft", "known_error": "In our tests on 21 metals, its reflectance near 633 nm missed the measured one by 4 percentage points in the median, but by 19 to 28 in copper, TiN and AuAl₂, and in an earlier test by 38 in VN."}, "notes": ["The spectrum is that of independent particles, without local fields or spin–orbit coupling. The free electrons' damping isn't calculated, but taken as 0.1 eV. The transitions between bands are smeared by 0.1 eV, and their lifetimes, which would smooth peaks and dips, are left out.", "A reflectance is a flat surface's at normal incidence, and the colour is that of its mirror reflection in daylight. They and ε are means over polarisations. The film is free-standing and has that mean ε, and the sunlight is AM1.5G. The sphere is far smaller than the wavelength, and a value for a range is a mean over photon energy. The dip is the lowest clear local minimum from 390 to 750 nm, and its place is only rough.", "r²SCAN misplaces the f levels of La, so the transitions from or to them are unreliable.", "The lowest plasmon is taken as the first energy at which ε₁ rises through zero with an ε₂ under 2, or under 5 if that zero is sharp. The strongest peak of energy loss can lie far higher. Over 8 eV ε₁ often grazes zero, so the plasmon can be many eV wide, and another zero could have counted. Its energy hasn't been tested against measurement."], "values": {"unscreened_plasma_energy_of_free_electrons_eV": 1.74, "least_unscreened_plasma_energy_over_polarisations_eV": 1.38, "polarisation_of_plasmon_and_onset": "along c", "lowest_plasmon_eV": 12.97, "interband_onset_eV": null, "reflectance_percent": {"450 nm": 44, "550 nm": 41, "633 nm": 41, "650 nm": 41}, "permittivity_at_633_nm": {"ε1": 5.3, "ε2": 13}, "dip_in_reflectance": {"wavelength_nm": 580, "reflectance_percent": 40}, "interband_ε2": {"0.5 eV": 19, "0.75 eV": 11, "1 eV": 21, "1.25 eV": 23, "1.5 eV": 18, "2 eV": 13, "3 eV": 13, "5 eV": 8.5}, "colour_CIELAB": {"L*": 70, "a*": 1, "b*": -3, "C*": 3}, "sunlight_absorbed_by_an_opaque_piece_percent": 55, "daylight_through_a_10_nm_film_percent": 33, "width_of_hyperbolic_range_eV": 0.0, "absorption_of_a_small_sphere_in_water_um2_per_um3": {"400 to 700 nm": 14, "700 to 1350 nm": 5.8}, "mean_interband_ε2_from_800_to_2500_nm": 18}, "structure": {"cell": {"a": 9.499, "c": 9.429}, "sites": [["La", "16e", 0.0683, 0.175, 0.316], ["Si", "8d", 0.3728, 0.25, 0.125], ["Sb", "4a", 0, 0, 0]], "relaxed_in": "r²SCAN", "starting_structure": "a guess, made by putting other elements into another crystal's structure, and relaxing or resizing it with learned potentials"}, "ground_state": {"method": "r²SCAN", "program": "dft", "energy_above_hull_meV_per_atom": 9, "magnetic_order": "none"}, "notes_on_the_results": {"notes": ["The free electrons' plasma energy is 1.74 eV (1.4 across c and 2.3 along c). The plasmon is given for light polarised along c, where the crystal conducts best. That polarisation's ε₁ first rises through zero at 0.66 eV, but with an ε₂ of 14 that is too damped to count as a plasmon. The lowest zero that is sharp, or has little loss, is the plasmon at 12.97 eV.", "Up to 8 eV, the mean ε₂ of the transitions between bands has a local peak of 22 at 1.2 eV. For light polarised along c, the ε₂ of the transitions between bands is already over 1 at 0.3 eV, the lowest energy that is looked at, so no onset is given. A clear window, in which it stays under 1 just above the plasmon, is looked for only where the plasmon lies under 5 eV.", "The absorption of a small sphere of it in water has no strong, clear peak between 0.5 and 5 eV, but rises to 54 μm² per μm³ by 5 eV. The sphere's plasmon needs ε₁ near −3.5 and a small ε₂.", "From 4.89 eV to 5.30 eV, ε₁ is negative for one polarisation and positive for another, and that is the widest of several such stretches. But to count as hyperbolic it has to be larger in size than ε₂ in both, and no such range is 0.05 eV wide. Within that stretch it comes nearest at 5.07 eV, where ε is −0.65 + 8.6i across c and 0.62 + 8.4i along c."]}, "run_times": {"this_property": ["r²SCAN single point with independent-particle optics (14 atoms, 192 k-points, 48-point k-mesh for the optics, 280 bands, k·p interpolation between the k-points): 3.6 min on 4 vCPUs (AMD EPYC)."]}}